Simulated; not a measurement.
{"formula": "ZrRu4Ga3", "space_group": "R-3m", "property": "Mössbauer parameters", "of": {"nucleus": "99Ru"}, "method": {"name": "r²SCAN", "program": "dft", "known_error": "In our tests its isomer shifts missed 11 measured ones by 0.06 mm/s on average, of a range of 1.9."}, "notes": ["The parameters are for atoms at rest. Velocities are for the γ ray of 89.4 keV. The coupling is eQVzz, for the excited level's tabulated quadrupole moment Q of +231 mb (Stone, IAEA, INDC(NDS)-0833, 2021). A site's number counts its element's sites in the structure's order.", "The isomer shift is against Ru metal, from the density at the nucleus by a straight line that is fitted to the measured shifts of 11 sites. Four of those are complex ions, which we calculated in salts of our own choice. We haven't compared this nucleus's calculated couplings with measured ones."], "structure": {"cell": {"a": 4.358, "c": 21.054}, "sites": [["Zr", "3a", 0, 0, 0], ["Ru", "6c", 0, 0, 0.13], ["Ru", "6c", 0, 0, 0.3791], ["Ga", "3b", 0, 0, 0.5], ["Ga", "6c", 0, 0, 0.2524]], "relaxed_in": "r²SCAN", "starting_structure": "a calculated one from the Alexandria database"}, "values": {"sites": {"Ru1": {"isomer_shift_mm_per_s": -0.55, "quadrupole_coupling_mm_per_s": 0.08, "Vzz_1e21_V_per_m2": 0.99, "asymmetry": 0, "Vzz_axis": "along c (along its bonds to Ga and Zr)"}, "Ru2": {"isomer_shift_mm_per_s": -0.48, "quadrupole_coupling_mm_per_s": 0.07, "Vzz_1e21_V_per_m2": 0.84, "asymmetry": 0, "Vzz_axis": "along c (towards a neighbouring Ga)"}}, "mean_isomer_shift_mm_per_s": -0.52}, "ground_state": {"method": "r²SCAN", "program": "dft", "energy_above_hull_meV_per_atom": 10, "magnetic_order": "none", "kind_of_order_is_decided_in_this_method": false}, "notes_on_the_results": {"notes": ["By Löwdin's projections, Ru1's d orbitals hold 7.47 electrons, and dxy + dx²−y² − (dxz + dyz)/2 − dz² is −0.05, with z along the axis of Vzz; Ru2's d orbitals hold 7.50 electrons, and dxy + dx²−y² − (dxz + dyz)/2 − dz² is +0.07, with z along the axis of Vzz. These counts move charge from anions to cations, so they compare only between sites with like neighbours, and to about 0.03 electron. A positive imbalance makes Vzz more positive, but uneven p orbitals, which aren't counted, often outweigh it."]}, "run_times": {"this_property": ["r²SCAN single point with electric field gradients (8 atoms, 4,000 k-points): 20 s on 16 vCPUs (AMD EPYC).", "r²SCAN single point with electric field gradients (8 atoms, 1,728 k-points): 26 s on 4 vCPUs (AMD EPYC).", "r²SCAN single point (8 atoms, 864 k-points): 20 s on 4 vCPUs (AMD EPYC).", "Together these used 8.4 vCPU-minutes."]}}